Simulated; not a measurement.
{"formula": "RbBeF3", "space_group": "P2_12_12_1", "property": "large polarons", "method": {"name": "r²SCAN, by Fröhlich's model and Feynman's solution of it, from the band masses, the Born charges and the vibrations at Γ", "program": "dft", "known_error": "In our tests on six simple semiconductors and halides, the electrons' coupling lay within 20% of the value that follows from measurements in five (listed by Devreese, arXiv:cond-mat/0004497) and was half of it in CuCl (whose measured phonon we took from memory), and holes, edges of d or f bands and compounds of Pb, Bi or Po weren't tested."}, "notes": ["Masses are in electron masses, at the polar phonons' energy from each band edge, and α is the Fröhlich coupling. The model leaves out short-range forces, which can trap a carrier whatever its α.", "Here k is in the reciprocal vectors of the cell that is given.", "The remaining notes are on the crystal's structure and ground state.", "The gap of a halide in r²SCAN is typically 25 to 35% too narrow, by our tests."], "caution": "Some of these results are doubtful; see the notes after them.", "values": {"electron_frohlich_coupling": null, "electron_polaron_binding_meV": null, "electron_polaron_mass_m_e": null, "hole_frohlich_coupling": null, "hole_polaron_binding_meV": null, "hole_polaron_mass_m_e": null, "mean_longitudinal_polar_phonon_meV": null}, "structure": {"cell": {"a": 4.612, "b": 5.71, "c": 12.288}, "sites": [["Rb", "4a", 0.2285, 0.1934, 0.3577], ["Be", "4a", 0.1679, 0.7869, 0.57], ["F", "4a", 0.1705, 0.2761, 0.9593], ["F", "4a", 0.2312, 0.6016, 0.6546], ["F", "4a", 0.237, 0.0366, 0.6018]], "relaxed_in": "r²SCAN", "starting_structure": "a calculated one from the Materials Cloud three-dimensional crystals database, as copied in the data set Massive Atomic Diversity"}, "ground_state": {"method": "r²SCAN", "program": "dft", "energy_above_hull_meV_per_atom": 0, "magnetic_order": "none"}, "notes_on_the_results": {"notes": ["A polar vibration is so soft that the coupling depends on small errors in the forces. The lowest polar one lies at 20 cm⁻¹, and its kinetic energy is 51% Rb and 44% F. Adding (2.5 meV)² to the square of each vibration's energy changes the coupling by more than our limit of 8%.", "ε∞ is 1.85 and ε₀ is too large to be sure of, and 1/ε∞ − 1/ε₀, as a mean over directions, is 0.414. The longitudinal polar modes that screen most lie between 4 and 118 meV. One mean stands for them only roughly. Of all this, only ε∞ counts as a value.", "Electrons, at Γ: the conductivity mass is 0.57, and α uses ⟨√m⟩² = 0.57. Summed over the polar modes, α is 9.03, and with a mean phonon of 23 meV the length √(ħ/2mω) is 17.2 Å. The polaron is bound by 261 meV, and its mass is 38. The polaron's binding and mass are unsure, since so strongly coupled a carrier may well trap itself and hop, which a large polaron's model doesn't describe. None of these numbers for the electrons counts as a value, since they rest on that soft vibration.", "Holes, at a point near k = (0.4, 0, 0): their bands are flat in some direction, so they have no mass, and the model doesn't apply.", "The lowest vibration at Γ, at 20 cm⁻¹, is too near zero to tell whether the crystal would distort."]}, "run_times": {"this_property": ["r²SCAN DFPT Γ-point phonons, permittivity and Born charges with their ground state (20 atoms, 36 k-points, further k-points of its own for the field's response): 32 s on 16 vCPUs (AMD EPYC).", "r²SCAN single point with band energies, 2 runs (20 atoms, 36 k-points): 14 s (bands at 56 k-points) and 19 s (bands at 98 k-points) on 16 vCPUs.", "r²SCAN single point with band energies, 2 runs (20 atoms, 36 k-points, bands at 6 k-points): 16 s each on 4 vCPUs (AMD EPYC).", "Together these used 19 vCPU-minutes."]}}